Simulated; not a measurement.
{"formula": "Ge2OBr2", "space_group": "C2/m", "property": "spin–orbit splittings at the band edges", "method": {"name": "r²SCAN with spin–orbit coupling", "program": "dft", "known_error": "In our tests on 11 semiconductors with no atom heavier than tellurium, r²SCAN's split-off energies were typically 5% under the measured ones (in Carrier and Wei, arXiv:cond-mat/0403409), while its gaps are usually too narrow, and its spin splittings have had only one test against measurement (Sakano et al., arXiv:1205.3005)."}, "notes": ["The bands, and so the gap, were made self-consistent with spin–orbit coupling, with no atom moved.", "The crystal has an inversion, which with time reversal keeps every level twofold, so no band's spins are split.", "Coordinates of k are in the reciprocal axes of the conventional cell.", "The remaining notes are on the crystal's structure and ground state.", "The gap in r²SCAN+rVV10 is typically 20 to 30% too narrow, by our tests."], "caution": "The crystal's structure or ground state is in some doubt; see the notes after the results.", "values": {"r²SCAN_gap_without_the_coupling_eV": 2.84, "r²SCAN_gap_with_the_coupling_eV": 2.82, "valence_top_at": "Γ", "conduction_bottom_at": "near k = (0.45, 0.01, 0.24)", "valence_spin_splitting_meV": 0, "valence_spin_splitting_coefficient_α_eV_Å": 0, "conduction_spin_splitting_meV": 0, "conduction_spin_splitting_coefficient_α_eV_Å": 0}, "structure": {"cell": {"a": 10.388, "b": 9.72, "c": 5.802, "beta": 110.25}, "sites": [["Ge", "4g", 0, 0.1535, 0], ["Ge", "4i", 0.2623, 0, 0.4764], ["O", "4i", 0.1001, 0, 0.1905], ["Br", "8j", 0.1779, 0.1818, 0.7064]], "relaxed_in": "r²SCAN+rVV10", "starting_structure": "a guess, made by putting other elements into a structure that a learned potential had relaxed, and scaling its cell"}, "ground_state": {"method": "r²SCAN+rVV10", "program": "dft", "energy_above_hull_meV_per_atom": 112, "magnetic_order": "none"}, "notes_on_the_results": {"notes": ["Without the coupling, neither edge is a threefold level that lies clear of the other bands, so no split-off energy is given.", "The remaining notes are on the crystal's structure and ground state.", "Started from a learned potential's guess instead, DFT relaxes the crystal into another form, with space group C2/m and 28.46 Å³ per atom, which is 6 meV per atom lower, and which the energy above the hull doesn't count."]}, "run_times": {"this_property": ["r²SCAN single point, 2 runs (10 atoms): 5 s (36 k-points) and 12 s (144 k-points) on 4 vCPUs (Intel Xeon).", "r²SCAN single point with band energies (10 atoms, 36 k-points, bands at 88 k-points): 6 s on 16 vCPUs (Intel Xeon).", "r²SCAN single point with band energies, 3 runs (10 atoms, 36 k-points): from 10 s (bands at 17 k-points) to 14 s (bands at 51 k-points) on 4 vCPUs (Intel Xeon), summing to 36 s.", "r²SCAN+SOC single point with band energies (10 atoms, 36 k-points, with a search for the band edges over many further k-points): 11 s on 16 vCPUs (Intel Xeon).", "Together these used 8.1 vCPU-minutes."]}}